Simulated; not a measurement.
{"formula": "Sr2AcGaO5", "space_group": "I4/mcm", "property": "effective masses", "method": {"name": "r²SCAN without spin–orbit coupling or phonons, as the bare bands' conductivity masses, averaged over each edge's carriers at 300 K", "program": "The DFT code and BoltzTraP2 26.3.1", "known_error": "In our tests against HSE06 with spin–orbit coupling, r²SCAN's mean masses were 8% off for the electrons of 12 semiconductors and 13% off for the holes of nine, which were mostly too light."}, "notes": ["A carrier's mass is the harmonic mean over directions.", "The distance to the next band is the least at one k-point, among the states within 0.1 eV of the edge.", "Coordinates of k are in the reciprocal axes of the conventional cell.", "The remaining notes are on the crystal's structure and ground state.", "The gap in r²SCAN is typically 20 to 30% too narrow, by our tests."], "values": {"electron_mass_mₑ": 0.38, "electron_masses_by_direction_mₑ": {"in the ab plane": 0.39, "along c": 0.36}, "electron_density_of_states_mass_mₑ": 0.37, "effective_density_of_conduction_states_at_300_K_per_cm3": 5.7e+18, "conduction_bottom_at": "Γ", "distance_to_the_next_conduction_band_eV": 1.12, "hole_mass_mₑ": 2.3, "hole_masses_by_direction_mₑ": {"in the ab plane": 1.6, "along c": 27}, "hole_density_of_states_mass_mₑ": 10, "effective_density_of_valence_states_at_300_K_per_cm3": 8.5e+20, "valence_top_at": "zone-boundary point k = (0.5, 0.5, 0)", "distance_to_the_next_valence_band_eV": 0.0}, "structure": {"cell": {"a": 6.808, "c": 11.42}, "sites": [["Sr", "8h", 0.172, 0.672, 0], ["Ga", "4b", 0, 0.5, 0.25], ["Ac", "4a", 0, 0, 0.25], ["O", "4c", 0, 0, 0], ["O", "16l", 0.1501, 0.6501, 0.3486]], "relaxed_in": "r²SCAN", "starting_structure": "a calculated one from the Alexandria database"}, "ground_state": {"method": "r²SCAN", "program": "dft", "energy_above_hull_meV_per_atom": 1, "magnetic_order": "none"}, "run_times": {"this_property": ["r²SCAN single point with band energies, 2 runs (18 atoms, 32 k-points): 16 s (bands at 1 k-point) and 31 s (bands at 27 k-points) on 4 vCPUs (Intel Xeon).", "r²SCAN single point with band energies, 5 runs (18 atoms, 32 k-points): from 23 s (bands at 158 k-points) to 59 s (bands at 320 k-points) on 16 vCPUs (Intel Xeon), summing to 3.4 min.", "BoltzTraP2, band interpolation and Boltzmann transport (18 atoms, 5 bands, 634 irreducible k-points): 16 s on 4 vCPUs (Intel Xeon).", "Together these used 59 vCPU-minutes."]}}